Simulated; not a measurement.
{"material": "A free film of cubic (fluorite, Fm-3m) CeO2 with (100) faces, 6 layers of cations thick, at its crystal's own lattice, with 2 × (H2O taken up) on each face of the cell", "series": ["A free film of cubic (fluorite, Fm-3m) CeO2 with (100) faces, 6 layers of cations thick, at its crystal's own lattice, with both faces ended alike. What changes is the ending.", "A free film of cubic (fluorite, Fm-3m) CeO2 with (100) faces, 6 layers of cations thick, at its crystal's own lattice, with n × (H2O taken up) on each face of the cell. What changes is the number n."], "method": "Plane-wave PAW DFT in VASP 6.6.1, with static nuclei and a 600 eV cutoff, on a neutral periodic film of Ce12O28H8 with 14 Å of vacuum and a dipole correction. It was cut from the crystal's r²SCAN+rVV10 structure (indexed on a cell of 5.427, 5.427 and 5.427 Å at 90.0°, 90.0° and 90.0°), with a face of 5.427 × 5.427 Å at 90.0°. Energies are on a 2×2 k-mesh that is shifted off Γ. Levels are on a 2×2 one with Γ, which can miss a band's edge, and so are HSE06's energies, as differences from r²SCAN+rVV10's. One-shot HSE06 is HSE06's energy and levels on r²SCAN+rVV10's orbitals, without self-consistency. There is no vibrational energy, substrate or electrode. The learned potential PET-MAD, with an electrostatic term of ours, relaxed 543 arrangements of a face on 1 cut of the crystal, with the inside held, and then 42 whole films. It also relaxed 1 start made from the forms that like films take at another thickness or strain, in a smaller cell or in a like compound. With steps from PET-MAD, r²SCAN+rVV10 relaxed 2 structures, and this is the lowest that keeps the phase. The others ended +0.16 eV from it. No larger cell was searched, and no other phase unless this film or a like one fell into it. Every atom was free, with no symmetry. The other functionals' values are single points on that structure and on its crystal's. By our own marks, a film keeps its phase if at most a twentieth of its middle layers' bonds break, as few are new, and as vectors they lie within 0.35 Å of the crystal's on average. A bond that moves by over 1.2 Å counts as broken.", "known_errors": ["r²SCAN+rVV10's adsorption energies of water, with no vibrations, against 10 heats measured on oxides' powders: 39% off on average (our mark is 25%), and 10 are too large in size; the changes between them are 59% off (mark 50%), and 26 of 33 go the right way. This missed our marks.", "r²SCAN+rVV10's adsorption energies of water and ammonia, with no vibrations, against 6 from thermal desorption off single faces of TiO2 and MgO: 24% off on average (our mark is 25%), and 5 are too large in size; the changes between them are 40% off (mark 50%), and 6 of 6 go the right way. This met our marks.", "r²SCAN+rVV10's surface energies with water, against 7 measured on powders: 62% off on average (our mark is 25%), and 0 are too large in size; the changes between them are 92% off (mark 50%), and 13 of 17 go the right way. This missed our marks.", "The crystals' ionisation energies in HSE06, one-shot or self-consistent, against 9 from photoemission on oxides and GaN: 7% off on average (our mark is 10%), and 3 are too large in size; the changes between them are 71% off (mark 50%), and 24 of 27 go the right way. This missed our marks.", "A search with twice the effort, from another seed, found a lower form, by over 0.02 J/m², in 3 of 34 films with an ending or moved ions that keep their phase. The largest gain was 0.09 J/m², or 8% of their mean surface energy.", "The records give the forms so found, but a film with no such start may have missed as much.", "With hydrogen on the faces, the levels depend on which of several nearly tied arrangements is lowest. In 33 of our first 94 watered films with several forms, those within 0.1 eV of each other differed by over 0.5 eV in the vacuum's step, and by up to 1.9 eV, or 30% of an ionisation energy.", "In PBEsol, Quantum ESPRESSO's energies for each area differ from VASP's by 1.1% on average, in 82 of our bare films.", "On average over the 20 of our bare CeO2 films that had both, one-shot HSE06 differs from self-consistent HSE06 by 1.1% in the energy for each area, -0.05 eV (-0.7%) in the ionisation energy and +1.02 eV (+32.1%) in the gap."], "thickness_at_the_crystal's_density_nm": 1.63, "r²SCAN+rVV10_phase": "Of the 48 bonds that its middle has as cut, it has broken 0, and it has made 0 new. As vectors they lie 0.01 Å from the crystal's. The coordination there is 8.0. So it keeps its phase.", "energies": {"about": "The film's energy over that of its crystal and the gases, for the area of its two faces, so it's their mean. The cell takes up 4 H2O, as free molecules at 0 K.", "surface_energy_J_per_m2": {"r²SCAN+rVV10": 0.002, "r²SCAN": -0.045, "PBEsol": -0.033, "LDA": -0.279, "one-shot HSE06": 0.037, "HSE06": 0.034}, "the_compound's_usual_phase": "cubic (fluorite, Fm-3m)", "the_film's_energy_over_that_phase's_crystal_and_the_gases_meV_per_cation": {"r²SCAN+rVV10": 0.7, "r²SCAN": -13.9, "PBEsol": -10.0, "LDA": -85.4, "one-shot HSE06": 11.2, "HSE06": 10.5}, "coverage": "6.79 × (H2O taken up) per nm²", "energy_of_the_change_from_the_bare_film_eV": {"for": "each (H2O taken up)", "r²SCAN+rVV10": -1.762, "r²SCAN": -1.58, "PBEsol": -1.536, "LDA": -2.014, "one-shot HSE06": -1.354, "HSE06": -1.377, "methods_agree_on_the_sign": "yes"}}, "r²SCAN+rVV10_stress": {"about": "The film's stress beyond its crystal's, as the mean of its two faces. It's positive where a face would shrink, and x is along the cell's first axis.", "surface_stress_N_per_m": {"xx": -0.62, "yy": -0.62, "xy": 0.0}}, "levels_eV": {"the_top's_vacuum_over_the_bottom's": {"r²SCAN+rVV10": 0.0, "r²SCAN": 0.0, "PBEsol": 0.0, "LDA": 0.0, "HSE06": 0.0}, "about_the_edges": "Against the vacuum beside each face. The film's own edges are its last filled and first empty levels, wherever in the film they lie. The crystal's edges are those of the bulk, placed by the mean potential at the middle layers' cations, so they leave out surface states and confinement.", "the_film's_own_edges": {"r²SCAN+rVV10": {"top": {"ionisation_energy": 6.31, "electron_affinity": 4.09}, "bottom": {"ionisation_energy": 6.3, "electron_affinity": 4.09}, "gap": 2.22}, "one-shot HSE06": {"top": {"ionisation_energy": 6.89, "electron_affinity": 2.36}, "bottom": {"ionisation_energy": 6.88, "electron_affinity": 2.36}, "gap": 4.53}, "HSE06": {"top": {"ionisation_energy": 7.03, "electron_affinity": 3.47}, "bottom": {"ionisation_energy": 7.03, "electron_affinity": 3.47}, "gap": 3.56}}, "the_crystal's_edges": {"r²SCAN+rVV10": {"top": {"ionisation_energy": 6.29, "electron_affinity": 4.1}, "bottom": {"ionisation_energy": 6.29, "electron_affinity": 4.1}, "gap": 2.19}, "one-shot HSE06": {"top": {"ionisation_energy": 6.85, "electron_affinity": 2.4}, "bottom": {"ionisation_energy": 6.85, "electron_affinity": 2.39}, "gap": 4.46}, "HSE06": {"top": {"ionisation_energy": 7.0, "electron_affinity": 3.5}, "bottom": {"ionisation_energy": 7.0, "electron_affinity": 3.5}, "gap": 3.51}}, "change_in_the_crystal's_ionisation_energy_from_the_bare_film_as_the_faces'_mean": {"r²SCAN+rVV10": -1.28, "one-shot HSE06": -1.28, "HSE06": -1.3, "methods_agree_on_the_sign": "yes"}}, "r²SCAN+rVV10_structure": {"about": "Coordinations are Hoppe's effective ones, with their weighted bond lengths. An anion's charge is Bader's, with its hydrogens'. A face's anions are those down to 1.2 Å under its outer layer of cations.", "space_group_within_0.05_A": "P1", "its_cut_leaves_two_like_faces": true, "the_crystal": {"coordination": 8.0, "bond_A": 2.35, "bader_charge_e": 2.38, "anions": ["8 O on 4 cations at 2.35 Å, -1.19 e"]}, "layers_of_cations_from_the_top": {"coordination": [7.9, 7.9, 8.0, 8.0, 7.9, 7.9], "bond_A": [2.356, 2.347, 2.35, 2.35, 2.347, 2.356], "bader_charge_e": [2.43, 2.38, 2.38, 2.38, 2.38, 2.43]}, "spacings_between_them_A": [2.712, 2.714, 2.714, 2.714, 2.712], "their_changes_from_the_crystal's_percent": [-0.1, 0.0, 0.0, 0.0, -0.1], "each_face's_anions_and_any_foreign_ones_inside": {"top": ["4 OH on 2 cations at 2.37 Å, -0.63 e"], "bottom": ["4 OH on 2 cations at 2.37 Å, -0.63 e"]}, "cell_A": [[5.427, 0.0, 0.0], [0.0, 5.427, 0.0], [0.0, 0.0, 31.9]], "fractional_positions": {"H": "0.2423 0.7331 0.7807; 0.7422 0.7673 0.7807; 0.5274 0.4472 0.7571; 0.0274 0.0532 0.7571; 0.5507 0.9716 0.2429; 0.9449 0.4716 0.2429; 0.2303 0.7564 0.2193; 0.2652 0.2565 0.2193", "O": "0.3142 0.6803 0.7546; 0.8142 0.8201 0.7546; 0.6582 0.3283 0.7497; 0.1583 0.1720 0.7497; 0.7414 0.7437 0.6711; 0.2414 0.7564 0.6711; 0.7573 0.2410 0.6694; 0.2572 0.2591 0.6693; 0.7497 0.7508 0.5854; 0.2497 0.7493 0.5854; 0.7483 0.2508 0.5849; 0.2483 0.2493 0.5848; 0.7490 0.7497 0.5002; 0.7491 0.2498 0.5000; 0.2490 0.7503 0.5000; 0.2490 0.2502 0.4998; 0.7479 0.7508 0.4152; 0.7490 0.2507 0.4152; 0.2479 0.7492 0.4147; 0.2490 0.2493 0.4146; 0.7569 0.7417 0.3307; 0.7389 0.2418 0.3307; 0.2542 0.7577 0.3289; 0.2416 0.2577 0.3289; 0.6696 0.8408 0.2503; 0.8259 0.3408 0.2503; 0.1778 0.6847 0.2454; 0.3177 0.1847 0.2454", "Ce": "0.9916 0.4962 0.7126; 0.4917 0.0040 0.7126; 0.9991 0.9996 0.6276; 0.4992 0.5004 0.6276; 0.4990 0.0003 0.5425; 0.9991 0.4996 0.5425; 0.4991 0.5000 0.4575; 0.9984 0.0000 0.4575; 0.4978 0.9999 0.3724; 0.9986 0.4999 0.3724; 0.5017 0.5075 0.2874; 0.9939 0.0075 0.2874"}}, "run_times": ["a crystal's r²SCAN+rVV10 relaxation in VASP, with steps from PET-MAD (12 atoms): 352 s on 16 vCPUs (AMD EPYC).", "a search of the faces with the learned potential PET-MAD, 5 runs (36 to 48 atoms): 276 to 826 s each on 16 vCPUs (AMD EPYC).", "a film's r²SCAN+rVV10 relaxation in VASP, with steps from PET-MAD, 6 runs (36 to 48 atoms): 651 to 2,152 s each on 16 vCPUs (AMD EPYC, Intel Xeon).", "relaxations with the learned potential PET-MAD, 3 runs (36 to 48 atoms): 37 to 50 s each on 8 vCPUs (AMD EPYC).", "a film's single points in VASP, in r²SCAN+rVV10, r²SCAN, PBEsol and the LDA, with Bader's charges by critic2, 2 runs (36 to 48 atoms): 908 to 1,199 s each on 16 vCPUs (AMD EPYC).", "a film's one-shot HSE06 single point in VASP, after one in r²SCAN+rVV10, 2 runs (36 to 48 atoms): 349 to 580 s each on 16 vCPUs (AMD EPYC, Intel Xeon).", "a film's HSE06 single point in VASP, after one in r²SCAN+rVV10, 2 runs (36 to 48 atoms): 1,993 to 4,433 s each on 32 vCPUs (AMD EPYC).", "a crystal's single points in VASP, in r²SCAN+rVV10, r²SCAN, PBEsol and the LDA, with Bader's charges by critic2 (12 atoms): 243 s on 8 vCPUs (AMD EPYC).", "a crystal's one-shot HSE06 single point in VASP, after one in r²SCAN+rVV10, 2 runs (12 atoms): 156 to 158 s each on 8 vCPUs (AMD EPYC).", "a crystal's HSE06 single point in VASP, after one in r²SCAN+rVV10 (12 atoms): 1,001 s on 16 vCPUs (AMD EPYC).", "a crystal's single points in VASP, in r²SCAN+rVV10, r²SCAN, PBEsol and the LDA, with Bader's charges by critic2 (12 atoms): 230 s on 16 vCPUs (AMD EPYC).", "a crystal's HSE06 single point in VASP, after one in r²SCAN+rVV10 (12 atoms): 1,043 s on 32 vCPUs (AMD EPYC).", "a molecule's r²SCAN+rVV10 relaxation in VASP, and its single points in the other functionals (3 atoms): 457 s on 16 vCPUs (AMD EPYC)."]}